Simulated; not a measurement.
{"formula": "W3MoSe8", "space_group": "P-6m2", "property": "electric field gradients and quadrupole couplings", "method": {"name": "r²SCAN+rVV10", "program": "dft", "known_error": "In our tests on 74 crystals, 83 quadrupole couplings of various elements lay typically 10% from the measured ones, and within 25% four times in five, though small ones can be far off."}, "notes": ["The gradients are for atoms at rest. Vzz is the tensor's principal value of largest size. A coupling is the size of eQVzz/h, for the isotope's tabulated quadrupole moment Q (Stone, IAEA, INDC(NDS)-0833, 2021). A site's number counts its element's sites in the structure's order.", "Spin–orbit coupling is left out, which can move the gradients at and beside W. In our tests it moved some heavy elements' by next to nothing, and Bi's in Bi₂Se₃ by over half.", "We haven't compared a gradient at W1 and W2 with measurement, so the known error doesn't cover it."], "caution": "The crystal's structure or ground state is in some doubt; see the notes after the results.", "structure": {"cell": {"a": 3.301, "c": 26.271}, "sites": [["W", "1a", 0, 0, 0], ["W", "2h", "1/3", "2/3", 0.2502], ["Mo", "1b", 0, 0, 0.5], ["Se", "2g", 0, 0, 0.1869], ["Se", "2g", 0, 0, 0.3136], ["Se", "2h", "1/3", "2/3", 0.0634], ["Se", "2h", "1/3", "2/3", 0.4369]], "relaxed_in": "r²SCAN+rVV10", "starting_structure": "an ordered model of a disordered alloy, made by putting other elements into a structure from the Materials Project or the Crystallography Open Database and relaxing it with the learned potential PET-OMat"}, "values": {"sites": {"W1": {"Vzz_1e21_V_per_m2": -17.5, "asymmetry": 0.0}, "W2": {"Vzz_1e21_V_per_m2": -17.4, "asymmetry": 0.0}, "Mo": {"Vzz_1e21_V_per_m2": -7.09, "asymmetry": 0.0, "Vzz_axis": "along c", "isotope": "95Mo", "quadrupole_coupling_size_MHz": 3.77, "highest_NQR_line_MHz": 1.13}, "Se1": {"Vzz_1e21_V_per_m2": -8.47, "asymmetry": 0.0}, "Se2": {"Vzz_1e21_V_per_m2": -8.41, "asymmetry": 0.0}, "Se3": {"Vzz_1e21_V_per_m2": -8.48, "asymmetry": 0.0}, "Se4": {"Vzz_1e21_V_per_m2": -10.5, "asymmetry": 0.0}}}, "ground_state": {"method": "r²SCAN+rVV10", "program": "dft", "energy_above_hull_meV_per_atom": 1, "magnetic_order": "none"}, "notes_on_the_results": {"notes": ["By Löwdin's projections, Mo's d orbitals hold 5.24 electrons, and dxy + dx²−y² − (dxz + dyz)/2 − dz² is +0.01, with z along the axis of Vzz. These counts move charge from anions to cations, so they compare only between sites with like neighbours, and to about 0.03 electron. A positive imbalance makes Vzz more positive, but uneven p orbitals, which aren't counted, often outweigh it.", "The remaining notes are on the crystal's structure and ground state.", "At its size, the gap in r²SCAN+rVV10 is typically 20 to 40% too narrow, by our tests, and can be under half the real one."]}, "run_times": {"this_property": ["r²SCAN+rVV10 single point with electric field gradients (12 atoms, 242 k-points): 33 s on 4 vCPUs (AMD EPYC).", "r²SCAN+rVV10 single point (12 atoms, 242 k-points): 45 s on 4 vCPUs (AMD EPYC).", "Together these used 5.2 vCPU-minutes."]}}